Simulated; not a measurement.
{"formula": "Cs3Tl3PbCl8", "space_group": "R-3m", "property": "effective masses", "method": {"name": "r²SCAN+rVV10 without spin–orbit coupling or phonons, as the bare bands' conductivity masses, averaged over each edge's carriers at 300 K", "program": "The DFT code and BoltzTraP2 26.3.1"}, "notes": ["A carrier's mass is the harmonic mean over directions.", "The distance to the next band is the least at one k-point, among the states within 0.1 eV of the edge.", "Spin–orbit coupling on its heavy atoms can change the masses markedly.", "Coordinates of k are in the reciprocal axes of the conventional cell.", "The remaining notes are on the crystal's structure and ground state.", "Without spin–orbit coupling, the gap in r²SCAN+rVV10 of a halide of Tl or Pb is typically about 10% too narrow.", "With spin–orbit coupling a gap in r²SCAN+rVV10 is usually too narrow, so it needn't be nearer the real one than the gap without."], "caution": "Some of these results are doubtful; see the notes after them.", "structure": {"cell": {"a": 9.11, "c": 23.945}, "sites": [["Cs", "9d", 0.5, 0, 0.5], ["Tl", "9e", 0.5, 0, 0], ["Pb", "3a", 0, 0, 0], ["Cl", "6c", 0, 0, 0.2574], ["Cl", "18h", 0.1511, 0.8489, 0.0695]], "relaxed_in": "r²SCAN+rVV10", "starting_structure": "a calculated one from the Alexandria database"}, "values": {"electron_mass_mₑ": 0.58, "electron_masses_by_direction_mₑ": {"in the ab plane": 0.48, "along c": 1.0}, "electron_density_of_states_mass_mₑ": 0.6, "effective_density_of_conduction_states_at_300_K_per_cm3": 1.2e+19, "conduction_bottom_at": "zone-boundary point k = (0, 0, 1.5)", "distance_to_the_next_conduction_band_eV": 0.58, "hole_mass_mₑ": 6.3, "hole_masses_by_direction_mₑ": {"in the ab plane": 5.6, "along c": 8.2}, "hole_density_of_states_mass_mₑ": 9.0, "effective_density_of_valence_states_at_300_K_per_cm3": 6.8e+20, "valence_top_at": "zone-boundary point k = (0.5, 0, 0.5)", "distance_to_the_next_valence_band_eV": 0.0}, "ground_state": {"method": "r²SCAN+rVV10", "program": "dft", "energy_above_hull_meV_per_atom": 57, "magnetic_order": "none"}, "notes_on_the_results": {"on_the_method": {"known_error": "We have no test on bands as narrow as its holes', whose masses depend strongly on the functional, and whose real carriers often hop as small polarons."}}, "run_times": {"this_property": ["r²SCAN+rVV10 single point with band energies, 5 runs (15 atoms, 16 k-points): from 5 s (bands at 16 k-points) to 50 s (bands at 320 k-points) on 16 vCPUs, summing to 2.4 min.", "BoltzTraP2, band interpolation and Boltzmann transport (15 atoms, 5 bands, 238 irreducible k-points): 4 s on 4 vCPUs (Intel Xeon).", "Together these used 38 vCPU-minutes."]}}